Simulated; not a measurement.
{"formula": "Zr4C3As", "space_group": "P6_3/mmc", "property": "relaxed structure and formation energy", "method": {"name": "r²SCAN", "program": "dft", "known_error": "On alloys and other crystals with few anions or none in our tests, it missed measured formation enthalpies by 0.05 eV per atom and volumes by 1.5% on average. Its competing phases and elements may have used any of our builds. Put on one zero, their energies agreed within 0.13 meV per atom in nine of ten, but about one magnetic run in fifty ended in another state."}, "notes": ["A learned potential took the relaxation's first steps, and DFT finished it. No distortion of lower symmetry was looked for, except any that an order of spins or orbitals brings, so the crystal may be unstable against one.", "The hull is built from a list of measured and predicted phases of these elements, in the same method. Most of those were relaxed by a learned potential and then loosely by DFT, which in a few left the potential's cell as it was.", "In our tests the cohesive energies of 22 transition metals missed by 0.4 eV per atom on average, and a compound carries its elements' errors in proportion.", "The states at the Fermi level are averaged over about 0.1 eV.", "A label such as Zr1 counts that element's sites, in the structure's order.", "Our list of phases has no other structure of this formula, so none was compared."], "structure": {"cell": {"a": 3.412, "c": 23.389}, "sites": [["Zr", "4e", 0, 0, 0.1676], ["Zr", "4f", "1/3", "2/3", 0.0557], ["C", "2a", 0, 0, 0], ["C", "4f", "1/3", "2/3", 0.6174], ["As", "2c", "1/3", "2/3", 0.25]], "relaxed_in": "r²SCAN", "before_relaxation": {"source": "a calculated one from the Open Quantum Materials Database", "space_group": "P6_3/mmc", "cell": {"a": 3.41, "c": 23.55}, "sites": [["Zr", "4e", 0, 0, 0.1668], ["Zr", "4f", "1/3", "2/3", 0.0556], ["C", "2a", 0, 0, 0], ["C", "4f", "1/3", "2/3", 0.6166], ["As", "2c", "1/3", "2/3", 0.25]]}}, "values": {"formation_energy_eV_per_atom": -1.083, "energy_above_hull_meV_per_atom": 2, "cohesive_energy_eV_per_atom": 7.14, "band_gap_eV": 0.0, "states_at_fermi_level_per_eV_per_atom": 0.23, "unenhanced_sommerfeld_coefficient_mJ_per_K2_per_mol_of_atoms": 0.55, "density_g_per_cm3": 6.7, "volume_Å3_per_atom": 14.74, "magnetic_order": "none", "dimensions_of_bonding": 3, "is_polar": false, "nearest_neighbours_Å": {"Zr–C": 2.29, "Zr–As": 2.76}, "neighbours": {"Zr1": "3 C at 2.29 Å, 3 As at 2.76 Å and 9 Zr (3 at 3.28 and 6 at 3.41 Å) [ZrC₃As₃ octahedron, angles 77 to 96°]", "Zr2": "6 C (3 at 2.36 and 3 at 2.44 Å) and 12 Zr (3 at 3.27, 3 at 3.28 and 6 at 3.41 Å) [ZrC₆ octahedron]", "C1": "6 Zr at 2.36 Å", "C2": "6 Zr (3 at 2.29 and 3 at 2.44 Å)", "As": "6 Zr at 2.76 Å"}, "lowest_mixture_of_other_formulas": [{"formula": "ZrC", "space_group": "Fm-3m", "share_of_atoms": 0.75, "formation_energy_eV_per_atom": -1.003, "structure_is_from": "the Materials Project"}, {"formula": "ZrAs", "space_group": "P6_3/mmc", "share_of_atoms": 0.25, "formation_energy_eV_per_atom": -1.332, "structure_is_from": "the Materials Project"}], "energy_above_that_mixture_meV_per_atom": 2}, "notes_on_the_results": {"notes": ["Through its 3 C and 3 As, Zr1 shares a face with 1 Zr, edges with 9 Zr, and corners with 9 Zr (Zr–C/As–Zr 138 to 175°). Through its 6 C, Zr2 shares edges with 12 Zr, and corners with 6 Zr (Zr–C–Zr 175 to 180°).", "The formation energy is relative to ω-Zr (lower in r²SCAN than its usual form), graphite and black As (not its usual form).", "The relaxed crystal is itself among the listed phases, one from OQMD.", "No lower state came from starting with parallel spins.", "Its electrons could fill whole bands, but these overlap the next by at least 1.50 eV."]}, "run_times": {"relaxation_and_ground_state": ["The learned potential PET-MAD, first guess at the structure, which DFT may not use (16 atoms): 10 s on 4 vCPUs (AMD EPYC).", "r²SCAN single point, 4 runs (16 atoms): from 13 s (49 k-points, spin-polarised) to 21 s (200 k-points, spin-polarised, light settings) on 4 vCPUs (AMD EPYC), summing to 67 s.", "r²SCAN single point (16 atoms, 675 k-points): 7 s on 16 vCPUs (AMD EPYC).", "r²SCAN relaxation, 2 runs (16 atoms): 9 s (242 k-points, 5 steps) and 12 s (675 k-points, 4 steps) on 16 vCPUs (AMD EPYC).", "r²SCAN single point with band energies (16 atoms, 288 k-points, bands at 104 k-points): 22 s on 16 vCPUs (Intel Xeon).", "Together these used 18 vCPU-minutes."]}}